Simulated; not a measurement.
{"formula": "Sr5In4Ga", "space_group": "P4/mmm", "property": "relaxed structure and formation energy", "method": {"name": "r²SCAN", "program": "dft", "known_error": "On alloys and other crystals with few anions or none in our tests, it missed measured formation enthalpies by 0.05 eV per atom and volumes by 1.5% on average. Its competing phases and elements may have used any of our builds. Put on one zero, their energies agreed within 0.13 meV per atom in nine of ten, but about one magnetic run in fifty ended in another state."}, "notes": ["A learned potential took the relaxation's first steps, and DFT finished it. No distortion of lower symmetry was looked for, except any that an order of spins or orbitals brings, so the crystal may be unstable against one.", "The hull is built from a list of measured and predicted phases of these elements, in the same method. Most of those were relaxed by a learned potential and then loosely by DFT, which in a few left the potential's cell as it was.", "The states at the Fermi level are averaged over about 0.1 eV.", "A label such as Sr1 counts that element's sites, in the structure's order.", "The formation energy is relative to fcc Sr (ferromagnetic in r²SCAN, unlike the real metal; the moments lower that metal by about 8 meV per Sr atom), tetragonal In and α-Ga.", "Our list of phases has no other structure of this formula, so none was compared."], "structure": {"cell": {"a": 4.01, "c": 20.227}, "sites": [["Sr", "1a", 0, 0, 0], ["Sr", "2g", 0, 0, 0.2038], ["Sr", "2g", 0, 0, 0.4075], ["In", "2h", 0.5, 0.5, 0.1018], ["In", "2h", 0.5, 0.5, 0.3054], ["Ga", "1d", 0.5, 0.5, 0.5]], "relaxed_in": "r²SCAN", "before_relaxation": {"source": "a calculated one from the Alexandria database", "space_group": "P4/mmm", "cell": {"a": 4.052, "c": 20.141}, "sites": [["Sr", "1a", 0, 0, 0], ["Sr", "2g", 0, 0, 0.2032], ["Sr", "2g", 0, 0, 0.4069], ["In", "2h", 0.5, 0.5, 0.1013], ["In", "2h", 0.5, 0.5, 0.305], ["Ga", "1d", 0.5, 0.5, 0.5]]}}, "values": {"formation_energy_eV_per_atom": -0.507, "energy_above_hull_meV_per_atom": 45, "cohesive_energy_eV_per_atom": 2.65, "band_gap_eV": 0.0, "states_at_fermi_level_per_eV_per_atom": 0.51, "unenhanced_sommerfeld_coefficient_mJ_per_K2_per_mol_of_atoms": 1.2, "density_g_per_cm3": 4.94, "volume_Å3_per_atom": 32.53, "magnetic_order": "none", "dimensions_of_bonding": 3, "is_polar": false, "nearest_neighbours_Å": {"Sr–Ga": 3.4, "Sr–In": 3.5}, "neighbours": {"Sr1": "8 In at 3.50 Å and 6 Sr (4 at 4.01 and 2 at 4.12 Å)", "Sr2": "8 In (4 at 3.50 and 4 at 3.51 Å) and 6 Sr (4 at 4.01 and 2 at 4.12 Å)", "Sr3": "4 Ga at 3.40 Å, 4 In at 3.51 Å and 6 Sr (1 at 3.74, 4 at 4.01 and 1 at 4.12 Å)", "In1": "8 Sr (4 at 3.50 and 4 at 3.51 Å)", "In2": "8 Sr (4 at 3.50 and 4 at 3.51 Å)", "Ga": "8 Sr at 3.40 Å [cube]"}, "shortest_distances_of_other_pairs_Å": {"In–Ga": 3.94}, "lowest_mixture_of_other_formulas": [{"formula": "SrIn", "space_group": "Fdd2", "share_of_atoms": 0.8, "formation_energy_eV_per_atom": -0.564, "structure_is_from": "the Materials Project"}, {"formula": "Sr8Ga7", "space_group": "P2_13", "share_of_atoms": 0.167, "formation_energy_eV_per_atom": -0.481, "structure_is_from": "the Materials Project"}, {"formula": "SrGa2", "space_group": "P6/mmm", "share_of_atoms": 0.033, "formation_energy_eV_per_atom": -0.602, "structure_is_from": "the Materials Project"}], "energy_above_that_mixture_meV_per_atom": 45}, "notes_on_the_results": {"notes": ["No moments survive from a start with parallel spins."]}, "run_times": {"relaxation_and_ground_state": ["The learned potential PET-MAD, first guess at the structure, which DFT may not use (10 atoms): 13 s on 4 vCPUs (AMD EPYC).", "r²SCAN single point, 4 runs (10 atoms): from 12 s (98 k-points, light settings) to 19 s (98 k-points, spin-polarised, light settings) on 4 vCPUs (AMD EPYC), summing to 62 s.", "r²SCAN relaxation (10 atoms, 128 k-points, 4 steps): 11 s on 16 vCPUs (AMD EPYC).", "r²SCAN single point with band energies (10 atoms, 144 k-points, bands at 96 k-points): 16 s on 16 vCPUs (AMD EPYC).", "Together these used 12 vCPU-minutes."]}}